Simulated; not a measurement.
{"formula": "BaIrIn3", "space_group": "I4mm", "property": "electric field gradients and quadrupole couplings", "method": {"name": "r²SCAN", "program": "dft", "known_error": "These runs use's own PAW data, which differ from the ground state's."}, "notes": ["The gradients are for atoms at rest. Vzz is the tensor's principal value of largest size. A coupling is the size of eQVzz/h, for the isotope's tabulated quadrupole moment Q (Stone, IAEA, INDC(NDS)-0833, 2021). A site's number counts its element's sites in the structure's order.", "Spin–orbit coupling is left out, which can move the gradients at and beside Ir and In. In our tests it moved some heavy elements' by next to nothing, and Bi's in Bi₂Se₃ by over half.", "At Ba, In1 and In2, a coarser mesh of k-points may change the gradient by up to a quarter, or by 0.04 × 10²¹ V/m² where it is small."], "caution": "Some of these results are doubtful; see the notes after them.", "values": {"sites": {"Ba": {"Vzz_1e21_V_per_m2": 6.91, "asymmetry": 0.0, "isotope": "137Ba", "quadrupole_coupling_size_MHz": 39.5, "highest_NQR_line_MHz": 19.7}, "Ir": {"Vzz_1e21_V_per_m2": 2.76, "asymmetry": 0.0, "Vzz_axis": "along c (towards a neighbouring In)", "isotope": "191Ir", "quadrupole_coupling_size_MHz": 54.4, "highest_NQR_line_MHz": 27.2}, "In1": {"Vzz_1e21_V_per_m2": -10.9, "asymmetry": 0.0, "isotope": "115In", "quadrupole_coupling_size_MHz": 203, "highest_NQR_line_MHz": 33.9}, "In2": {"Vzz_1e21_V_per_m2": 15.4, "asymmetry": 0.83, "isotope": "115In", "quadrupole_coupling_size_MHz": 287, "highest_NQR_line_MHz": 45.0}}}, "structure": {"cell": {"a": 4.834, "c": 11.499}, "sites": [["Ba", "2a", 0, 0, 0], ["Ir", "2a", 0, 0, 0.3673], ["In", "2a", 0, 0, 0.5948], ["In", "4b", 0, 0.5, 0.263]], "relaxed_in": "r²SCAN", "starting_structure": "a calculated one from the Open Quantum Materials Database"}, "ground_state": {"method": "r²SCAN", "program": "dft", "energy_above_hull_meV_per_atom": 55, "magnetic_order": "none"}, "notes_on_the_results": {"notes": ["At Ir, a coarser mesh of k-points changes the gradient by 6%.", "By Löwdin's projections in the DFT code, Ir's d orbitals hold 8.25 electrons, and dxy + dx²−y² − (dxz + dyz)/2 − dz² is +0.04, with z along the axis of Vzz. These counts move charge from anions to cations, so they compare only between sites with like neighbours, and to about 0.03 electron. A positive imbalance makes Vzz more positive, but uneven p orbitals, which aren't counted, often outweigh it.", "The gradient at Ir is less sure than the known error says.", "Where the asymmetry is near 1, Vzz's sign and axis say little.", "The remaining notes are on the crystal's structure and ground state.", "Another structure of this formula, one from Alexandria in space group Pnma, lies 32 meV per atom below the crystal."]}, "run_times": {"this_property": ["r²SCAN single point with electric field gradients (5 atoms, 3,087 k-points): 52 s on 4 vCPUs (Intel Xeon).", "r²SCAN single point with electric field gradients on a coarser k-mesh as a check (5 atoms, 1,600 k-points): 31 s on 4 vCPUs (Intel Xeon).", "r²SCAN single point (5 atoms, 600 k-points): 25 s on 4 vCPUs (Intel Xeon).", "Together these used 7.2 vCPU-minutes."]}}